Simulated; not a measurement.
{"series": "the step X• + HF → X–F + H (X is the site's own atom), at the dangling bonds in a stack of SiO₂ on relaxed Si₀.₅Ge₀.₅(001)", "what_changes": "the site", "about": "These values are gathered from the members' own records, and the series may have further members that aren't given here. A pair of members is compared in the methods that have both. The methods disagree on it if two put it in opposite orders, each by more than any stated margin, and it's otherwise too close to tell if one is within that margin. Signs are counted likewise. A percentage is null where the mean size is within the margin. Agreement between methods doesn't show that they're right.", "quantities": [{"quantity": "the barrier from the start, in eV", "methods_and_checks": ["Plane-wave PAW DFT, with waves that fade out about a cutoff of 510 eV and end at 561, the one k-point (¼, ¼, ¼) and 0.01 eV of Gaussian smearing. A learned potential proposed each route, and r²SCAN and HSE06 each relaxed its ends and its elastic band, unless a member's note says otherwise. The other hybrids are single points on HSE06's path, and the other functionals on r²SCAN's. Each member has its own lowest route, so the partner atoms can differ, as well as what the series changes. A route has a start and an end. Each is this route's own local minimum, with the reactants or the products side by side, and their lowest form can lie well under it. A site alone was relaxed once from the clean stack's structure, with no search for lower forms. Against 10 measured activation energies of H₂'s reaction with dangling bonds and of the H's loss, with zero-point terms, HSE06 was 0.35 eV off on average (16% of their size). That missed our marks, but beat predicting no change between like cases. The others' mean misses were: HISS 0.36 eV (17%), r²SCAN 0.39 eV (18%). At the Si and Ge of a channel, its barriers counted from H₂ in the gas were on average 0.33 eV too low (21%), and its energies to free an H atom 0.48 eV too high (18%). Some of the measured barriers count from H₂ dissolved in the oxide, which could move that first error by 0.1 eV (6%) either way. Those are all in Si, SiGe, SiC or SiO₂, and no other material's, passivant's or step's energy was checked."], "members": [{"member": "a dangling bond on Ge, backed by two Si and one Ge, at H106, 0.9 Å into the Si₀.₅Ge₀.₅ from interface 1, relaxed Si₀.₅Ge₀.₅(001) under SiO₂", "note": "In HSE06 and r²SCAN the H that is given off ends bonded to Si90, and not as a free atom. In r²SCAN another route's end, with the products placed otherwise, lies 0.38 eV under this one's, so the barrier from there is that much higher.", "HSE06": 1.33, "HISS": 1.53, "LC-ωPBE": 1.62, "r²SCAN": 1.21, "r²SCAN+rVV10": 1.2, "RPBE": 1.15}, {"member": "a dangling bond on Ge, backed by two Si and one Ge, at H107, 1.4 Å into the Si₀.₅Ge₀.₅ from interface 1, relaxed Si₀.₅Ge₀.₅(001) under SiO₂", "note": "In HSE06 and r²SCAN the H that is given off ends bonded to Si92, and not as a free atom.", "HSE06": 1.8, "HISS": 1.99, "LC-ωPBE": 1.93, "r²SCAN": 1.71, "r²SCAN+rVV10": 1.71, "RPBE": 1.53}, {"member": "a dangling bond on Ge, backed by two Si and one Ge, at H109, 0.5 Å into the Si₀.₅Ge₀.₅ from interface 2, relaxed Si₀.₅Ge₀.₅(001) under SiO₂", "note": "In HSE06 and r²SCAN the H that is given off ends bonded to Si7, and not as a free atom.", "HSE06": 1.16, "HISS": 1.32, "LC-ωPBE": 1.3, "r²SCAN": 1.09, "r²SCAN+rVV10": 1.08, "RPBE": 0.94}], "agreement": {"margin": 0.05, "all methods": {"on_each_member's_sign": {"agree": 3, "disagree": 0}, "on_each_pair's_order": {"agree": 3, "disagree": 0}}, "HISS against HSE06": {"on_each_member's_sign": {"agree": 3, "disagree": 0}, "on_each_pair's_order": {"agree": 3, "disagree": 0}, "mean_difference": 0.183, "mean_absolute_difference_as_percent_of_the_mean_size": 12.8, "mean_absolute_difference_in_changes_between_members_as_percent_of_their_mean_size": 6.2}, "LC-ωPBE against HSE06": {"on_each_member's_sign": {"agree": 3, "disagree": 0}, "on_each_pair's_order": {"agree": 3, "disagree": 0}, "mean_difference": 0.187, "mean_absolute_difference_as_percent_of_the_mean_size": 13.1, "mean_absolute_difference_in_changes_between_members_as_percent_of_their_mean_size": 25.0}, "r²SCAN against HSE06": {"on_each_member's_sign": {"agree": 3, "disagree": 0}, "on_each_pair's_order": {"agree": 3, "disagree": 0}, "mean_difference": -0.0933, "mean_absolute_difference_as_percent_of_the_mean_size": 6.5, "mean_absolute_difference_in_changes_between_members_as_percent_of_their_mean_size": 7.8}, "r²SCAN+rVV10 against HSE06": {"on_each_member's_sign": {"agree": 3, "disagree": 0}, "on_each_pair's_order": {"agree": 3, "disagree": 0}, "mean_difference": -0.1, "mean_absolute_difference_as_percent_of_the_mean_size": 7.0, "mean_absolute_difference_in_changes_between_members_as_percent_of_their_mean_size": 7.8}, "RPBE against HSE06": {"on_each_member's_sign": {"agree": 3, "disagree": 0}, "on_each_pair's_order": {"agree": 3, "disagree": 0}, "mean_difference": -0.223, "mean_absolute_difference_as_percent_of_the_mean_size": 15.6, "mean_absolute_difference_in_changes_between_members_as_percent_of_their_mean_size": 14.1}}}, {"quantity": "the reverse barrier, in eV", "methods_and_checks": ["Plane-wave PAW DFT, with waves that fade out about a cutoff of 510 eV and end at 561, the one k-point (¼, ¼, ¼) and 0.01 eV of Gaussian smearing. A learned potential proposed each route, and r²SCAN and HSE06 each relaxed its ends and its elastic band, unless a member's note says otherwise. The other hybrids are single points on HSE06's path, and the other functionals on r²SCAN's. Each member has its own lowest route, so the partner atoms can differ, as well as what the series changes. A route has a start and an end. Each is this route's own local minimum, with the reactants or the products side by side, and their lowest form can lie well under it. A site alone was relaxed once from the clean stack's structure, with no search for lower forms. Against 10 measured activation energies of H₂'s reaction with dangling bonds and of the H's loss, with zero-point terms, HSE06 was 0.35 eV off on average (16% of their size). That missed our marks, but beat predicting no change between like cases. The others' mean misses were: HISS 0.36 eV (17%), r²SCAN 0.39 eV (18%). At the Si and Ge of a channel, its barriers counted from H₂ in the gas were on average 0.33 eV too low (21%), and its energies to free an H atom 0.48 eV too high (18%). Some of the measured barriers count from H₂ dissolved in the oxide, which could move that first error by 0.1 eV (6%) either way. Those are all in Si, SiGe, SiC or SiO₂, and no other material's, passivant's or step's energy was checked."], "members": [{"member": "a dangling bond on Ge, backed by two Si and one Ge, at H106, 0.9 Å into the Si₀.₅Ge₀.₅ from interface 1, relaxed Si₀.₅Ge₀.₅(001) under SiO₂", "note": "In HSE06 and r²SCAN the H that is given off ends bonded to Si90, and not as a free atom. In r²SCAN another route's end, with the products placed otherwise, lies 0.38 eV under this one's, so the barrier from there is that much higher.", "HSE06": 0.92, "HISS": 1.05, "LC-ωPBE": 1.17, "r²SCAN": 0.95, "r²SCAN+rVV10": 0.93, "RPBE": 0.83}, {"member": "a dangling bond on Ge, backed by two Si and one Ge, at H107, 1.4 Å into the Si₀.₅Ge₀.₅ from interface 1, relaxed Si₀.₅Ge₀.₅(001) under SiO₂", "note": "In HSE06 and r²SCAN the H that is given off ends bonded to Si92, and not as a free atom.", "HSE06": 1.15, "HISS": 1.36, "LC-ωPBE": 1.39, "r²SCAN": 1.2, "r²SCAN+rVV10": 1.2, "RPBE": 0.93}, {"member": "a dangling bond on Ge, backed by two Si and one Ge, at H109, 0.5 Å into the Si₀.₅Ge₀.₅ from interface 2, relaxed Si₀.₅Ge₀.₅(001) under SiO₂", "note": "In HSE06 and r²SCAN the H that is given off ends bonded to Si7, and not as a free atom.", "HSE06": 1.15, "HISS": 1.33, "LC-ωPBE": 1.33, "r²SCAN": 1.21, "r²SCAN+rVV10": 1.21, "RPBE": 1.06}], "agreement": {"margin": 0.05, "all methods": {"on_each_member's_sign": {"agree": 3, "disagree": 0}, "on_each_pair's_order": {"agree": 2, "disagree": 1}}, "HISS against HSE06": {"on_each_member's_sign": {"agree": 3, "disagree": 0}, "on_each_pair's_order": {"agree": 2, "disagree": 0, "too_close_to_tell": 1}, "mean_difference": 0.173, "mean_absolute_difference_as_percent_of_the_mean_size": 16.1, "mean_absolute_difference_in_changes_between_members_as_percent_of_their_mean_size": 34.8}, "LC-ωPBE against HSE06": {"on_each_member's_sign": {"agree": 3, "disagree": 0}, "on_each_pair's_order": {"agree": 2, "disagree": 0, "too_close_to_tell": 1}, "mean_difference": 0.223, "mean_absolute_difference_as_percent_of_the_mean_size": 20.8, "mean_absolute_difference_in_changes_between_members_as_percent_of_their_mean_size": 30.4}, "r²SCAN against HSE06": {"on_each_member's_sign": {"agree": 3, "disagree": 0}, "on_each_pair's_order": {"agree": 2, "disagree": 0, "too_close_to_tell": 1}, "mean_difference": 0.0467, "mean_absolute_difference_as_percent_of_the_mean_size": 4.3, "mean_absolute_difference_in_changes_between_members_as_percent_of_their_mean_size": 13.0}, "r²SCAN+rVV10 against HSE06": {"on_each_member's_sign": {"agree": 3, "disagree": 0}, "on_each_pair's_order": {"agree": 2, "disagree": 0, "too_close_to_tell": 1}, "mean_difference": 0.04, "mean_absolute_difference_as_percent_of_the_mean_size": 3.7, "mean_absolute_difference_in_changes_between_members_as_percent_of_their_mean_size": 21.7}, "RPBE against HSE06": {"on_each_member's_sign": {"agree": 3, "disagree": 0}, "on_each_pair's_order": {"agree": 2, "disagree": 0, "too_close_to_tell": 1}, "mean_difference": -0.133, "mean_absolute_difference_as_percent_of_the_mean_size": 12.4, "mean_absolute_difference_in_changes_between_members_as_percent_of_their_mean_size": 56.5}}}, {"quantity": "the reaction energy, in eV", "methods_and_checks": ["Plane-wave PAW DFT, with waves that fade out about a cutoff of 510 eV and end at 561, the one k-point (¼, ¼, ¼) and 0.01 eV of Gaussian smearing. A learned potential proposed each route, and r²SCAN and HSE06 each relaxed its ends and its elastic band, unless a member's note says otherwise. The other hybrids are single points on HSE06's path, and the other functionals on r²SCAN's. Each member has its own lowest route, so the partner atoms can differ, as well as what the series changes. A route has a start and an end. Each is this route's own local minimum, with the reactants or the products side by side, and their lowest form can lie well under it. A site alone was relaxed once from the clean stack's structure, with no search for lower forms. Against 10 measured activation energies of H₂'s reaction with dangling bonds and of the H's loss, with zero-point terms, HSE06 was 0.35 eV off on average (16% of their size). That missed our marks, but beat predicting no change between like cases. The others' mean misses were: HISS 0.36 eV (17%), r²SCAN 0.39 eV (18%). At the Si and Ge of a channel, its barriers counted from H₂ in the gas were on average 0.33 eV too low (21%), and its energies to free an H atom 0.48 eV too high (18%). Some of the measured barriers count from H₂ dissolved in the oxide, which could move that first error by 0.1 eV (6%) either way. Those are all in Si, SiGe, SiC or SiO₂, and no other material's, passivant's or step's energy was checked."], "members": [{"member": "a dangling bond on Ge, backed by two Si and one Ge, at H106, 0.9 Å into the Si₀.₅Ge₀.₅ from interface 1, relaxed Si₀.₅Ge₀.₅(001) under SiO₂", "note": "In HSE06 and r²SCAN the H that is given off ends bonded to Si90, and not as a free atom. In r²SCAN another route's end, with the products placed otherwise, lies 0.38 eV under this one's, so the barrier from there is that much higher.", "HSE06": 0.41, "HISS": 0.48, "LC-ωPBE": 0.45, "r²SCAN": 0.27, "r²SCAN+rVV10": 0.27, "RPBE": 0.32}, {"member": "a dangling bond on Ge, backed by two Si and one Ge, at H107, 1.4 Å into the Si₀.₅Ge₀.₅ from interface 1, relaxed Si₀.₅Ge₀.₅(001) under SiO₂", "note": "In HSE06 and r²SCAN the H that is given off ends bonded to Si92, and not as a free atom.", "HSE06": 0.65, "HISS": 0.63, "LC-ωPBE": 0.54, "r²SCAN": 0.51, "r²SCAN+rVV10": 0.51, "RPBE": 0.61}, {"member": "a dangling bond on Ge, backed by two Si and one Ge, at H109, 0.5 Å into the Si₀.₅Ge₀.₅ from interface 2, relaxed Si₀.₅Ge₀.₅(001) under SiO₂", "note": "In HSE06 and r²SCAN the H that is given off ends bonded to Si7, and not as a free atom.", "HSE06": 0.01, "HISS": 0.0, "LC-ωPBE": -0.03, "r²SCAN": -0.12, "r²SCAN+rVV10": -0.12, "RPBE": -0.13}], "agreement": {"margin": 0.05, "all methods": {"on_each_member's_sign": {"agree": 2, "disagree": 0, "too_close_to_tell": 1}, "on_each_pair's_order": {"agree": 3, "disagree": 0}}, "HISS against HSE06": {"on_each_member's_sign": {"agree": 2, "disagree": 0, "too_close_to_tell": 1}, "on_each_pair's_order": {"agree": 3, "disagree": 0}, "mean_difference": 0.0133, "mean_absolute_difference_as_percent_of_the_mean_size": 9.3, "mean_absolute_difference_in_changes_between_members_as_percent_of_their_mean_size": 14.1}, "LC-ωPBE against HSE06": {"on_each_member's_sign": {"agree": 2, "disagree": 0, "too_close_to_tell": 1}, "on_each_pair's_order": {"agree": 3, "disagree": 0}, "mean_difference": -0.0367, "mean_absolute_difference_as_percent_of_the_mean_size": 17.8, "mean_absolute_difference_in_changes_between_members_as_percent_of_their_mean_size": 23.4}, "r²SCAN against HSE06": {"on_each_member's_sign": {"agree": 2, "disagree": 0, "too_close_to_tell": 1}, "on_each_pair's_order": {"agree": 3, "disagree": 0}, "mean_difference": -0.137, "mean_absolute_difference_as_percent_of_the_mean_size": 38.3, "mean_absolute_difference_in_changes_between_members_as_percent_of_their_mean_size": 1.6}, "r²SCAN+rVV10 against HSE06": {"on_each_member's_sign": {"agree": 2, "disagree": 0, "too_close_to_tell": 1}, "on_each_pair's_order": {"agree": 3, "disagree": 0}, "mean_difference": -0.137, "mean_absolute_difference_as_percent_of_the_mean_size": 38.3, "mean_absolute_difference_in_changes_between_members_as_percent_of_their_mean_size": 1.6}, "RPBE against HSE06": {"on_each_member's_sign": {"agree": 2, "disagree": 0, "too_close_to_tell": 1}, "on_each_pair's_order": {"agree": 3, "disagree": 0}, "mean_difference": -0.09, "mean_absolute_difference_as_percent_of_the_mean_size": 25.2, "mean_absolute_difference_in_changes_between_members_as_percent_of_their_mean_size": 15.6}}}, {"quantity": "the top's height over the separated reactants, with the site neutral, any molecule in the gas and any carrier at the band edge of Si₀.₅Ge₀.₅, in eV", "methods_and_checks": ["Plane-wave PAW DFT, with waves that fade out about a cutoff of 510 eV and end at 561, the one k-point (¼, ¼, ¼) and 0.01 eV of Gaussian smearing. A learned potential proposed each route, and r²SCAN and HSE06 each relaxed its ends and its elastic band, unless a member's note says otherwise. The other hybrids are single points on HSE06's path, and the other functionals on r²SCAN's. Each member has its own lowest route, so the partner atoms can differ, as well as what the series changes. A route has a start and an end. Each is this route's own local minimum, with the reactants or the products side by side, and their lowest form can lie well under it. A site alone was relaxed once from the clean stack's structure, with no search for lower forms. Against 10 measured activation energies of H₂'s reaction with dangling bonds and of the H's loss, with zero-point terms, HSE06 was 0.35 eV off on average (16% of their size). That missed our marks, but beat predicting no change between like cases. The others' mean misses were: HISS 0.36 eV (17%), r²SCAN 0.39 eV (18%). At the Si and Ge of a channel, its barriers counted from H₂ in the gas were on average 0.33 eV too low (21%), and its energies to free an H atom 0.48 eV too high (18%). Some of the measured barriers count from H₂ dissolved in the oxide, which could move that first error by 0.1 eV (6%) either way. Those are all in Si, SiGe, SiC or SiO₂, and no other material's, passivant's or step's energy was checked."], "members": [{"member": "a dangling bond on Ge, backed by two Si and one Ge, at H106, 0.9 Å into the Si₀.₅Ge₀.₅ from interface 1, relaxed Si₀.₅Ge₀.₅(001) under SiO₂", "note": "In HSE06 and r²SCAN the H that is given off ends bonded to Si90, and not as a free atom. In r²SCAN another route's end, with the products placed otherwise, lies 0.38 eV under this one's, so the barrier from there is that much higher.", "HSE06": 1.25, "HISS": 1.4, "LC-ωPBE": 1.54, "r²SCAN": 0.97, "r²SCAN+rVV10": 0.81, "RPBE": 1.32}, {"member": "a dangling bond on Ge, backed by two Si and one Ge, at H107, 1.4 Å into the Si₀.₅Ge₀.₅ from interface 1, relaxed Si₀.₅Ge₀.₅(001) under SiO₂", "note": "In HSE06 and r²SCAN the H that is given off ends bonded to Si92, and not as a free atom.", "HSE06": 1.74, "HISS": 1.88, "LC-ωPBE": 1.88, "r²SCAN": 1.46, "r²SCAN+rVV10": 1.31, "RPBE": 1.86}, {"member": "a dangling bond on Ge, backed by two Si and one Ge, at H109, 0.5 Å into the Si₀.₅Ge₀.₅ from interface 2, relaxed Si₀.₅Ge₀.₅(001) under SiO₂", "note": "In HSE06 and r²SCAN the H that is given off ends bonded to Si7, and not as a free atom.", "HSE06": 1.19, "HISS": 1.32, "LC-ωPBE": 1.32, "r²SCAN": 0.93, "r²SCAN+rVV10": 0.78, "RPBE": 1.27}], "agreement": {"margin": 0.05, "all methods": {"on_each_member's_sign": {"agree": 3, "disagree": 0}, "on_each_pair's_order": {"agree": 2, "disagree": 0, "too_close_to_tell": 1}}, "HISS against HSE06": {"on_each_member's_sign": {"agree": 3, "disagree": 0}, "on_each_pair's_order": {"agree": 3, "disagree": 0}, "mean_difference": 0.14, "mean_absolute_difference_as_percent_of_the_mean_size": 10.0, "mean_absolute_difference_in_changes_between_members_as_percent_of_their_mean_size": 3.6}, "LC-ωPBE against HSE06": {"on_each_member's_sign": {"agree": 3, "disagree": 0}, "on_each_pair's_order": {"agree": 3, "disagree": 0}, "mean_difference": 0.187, "mean_absolute_difference_as_percent_of_the_mean_size": 13.4, "mean_absolute_difference_in_changes_between_members_as_percent_of_their_mean_size": 29.1}, "r²SCAN against HSE06": {"on_each_member's_sign": {"agree": 3, "disagree": 0}, "on_each_pair's_order": {"agree": 2, "disagree": 0, "too_close_to_tell": 1}, "mean_difference": -0.273, "mean_absolute_difference_as_percent_of_the_mean_size": 19.6, "mean_absolute_difference_in_changes_between_members_as_percent_of_their_mean_size": 3.6}, "r²SCAN+rVV10 against HSE06": {"on_each_member's_sign": {"agree": 3, "disagree": 0}, "on_each_pair's_order": {"agree": 2, "disagree": 0, "too_close_to_tell": 1}, "mean_difference": -0.427, "mean_absolute_difference_as_percent_of_the_mean_size": 30.6, "mean_absolute_difference_in_changes_between_members_as_percent_of_their_mean_size": 5.5}, "RPBE against HSE06": {"on_each_member's_sign": {"agree": 3, "disagree": 0}, "on_each_pair's_order": {"agree": 2, "disagree": 0, "too_close_to_tell": 1}, "mean_difference": 0.09, "mean_absolute_difference_as_percent_of_the_mean_size": 6.5, "mean_absolute_difference_in_changes_between_members_as_percent_of_their_mean_size": 9.1}}}, {"quantity": "the reaction energy between the separated reactants and products, in eV", "methods_and_checks": ["Plane-wave PAW DFT, with waves that fade out about a cutoff of 510 eV and end at 561, the one k-point (¼, ¼, ¼) and 0.01 eV of Gaussian smearing. A learned potential proposed each route, and r²SCAN and HSE06 each relaxed its ends and its elastic band, unless a member's note says otherwise. The other hybrids are single points on HSE06's path, and the other functionals on r²SCAN's. Each member has its own lowest route, so the partner atoms can differ, as well as what the series changes. A route has a start and an end. Each is this route's own local minimum, with the reactants or the products side by side, and their lowest form can lie well under it. A site alone was relaxed once from the clean stack's structure, with no search for lower forms. Against 10 measured activation energies of H₂'s reaction with dangling bonds and of the H's loss, with zero-point terms, HSE06 was 0.35 eV off on average (16% of their size). That missed our marks, but beat predicting no change between like cases. The others' mean misses were: HISS 0.36 eV (17%), r²SCAN 0.39 eV (18%). At the Si and Ge of a channel, its barriers counted from H₂ in the gas were on average 0.33 eV too low (21%), and its energies to free an H atom 0.48 eV too high (18%). Some of the measured barriers count from H₂ dissolved in the oxide, which could move that first error by 0.1 eV (6%) either way. Those are all in Si, SiGe, SiC or SiO₂, and no other material's, passivant's or step's energy was checked."], "members": [{"member": "a dangling bond on Ge, backed by two Si and one Ge, at H106, 0.9 Å into the Si₀.₅Ge₀.₅ from interface 1, relaxed Si₀.₅Ge₀.₅(001) under SiO₂", "note": "In HSE06 and r²SCAN the H that is given off ends bonded to Si90, and not as a free atom. In r²SCAN another route's end, with the products placed otherwise, lies 0.38 eV under this one's, so the barrier from there is that much higher.", "HSE06": 1.1, "HISS": 1.02, "LC-ωPBE": 0.91, "r²SCAN": 0.98, "r²SCAN+rVV10": 0.9, "RPBE": 1.3}, {"member": "a dangling bond on Ge, backed by two Si and one Ge, at H107, 1.4 Å into the Si₀.₅Ge₀.₅ from interface 1, relaxed Si₀.₅Ge₀.₅(001) under SiO₂", "note": "In HSE06 and r²SCAN the H that is given off ends bonded to Si92, and not as a free atom.", "HSE06": 1.43, "HISS": 1.33, "LC-ωPBE": 1.23, "r²SCAN": 1.29, "r²SCAN+rVV10": 1.2, "RPBE": 1.72}, {"member": "a dangling bond on Ge, backed by two Si and one Ge, at H109, 0.5 Å into the Si₀.₅Ge₀.₅ from interface 2, relaxed Si₀.₅Ge₀.₅(001) under SiO₂", "note": "In HSE06 and r²SCAN the H that is given off ends bonded to Si7, and not as a free atom.", "HSE06": 1.15, "HISS": 1.07, "LC-ωPBE": 0.99, "r²SCAN": 1.04, "r²SCAN+rVV10": 0.96, "RPBE": 1.35}], "agreement": {"margin": 0.05, "all methods": {"on_each_member's_sign": {"agree": 3, "disagree": 0}, "on_each_pair's_order": {"agree": 2, "disagree": 0, "too_close_to_tell": 1}}, "HISS against HSE06": {"on_each_member's_sign": {"agree": 3, "disagree": 0}, "on_each_pair's_order": {"agree": 2, "disagree": 0, "too_close_to_tell": 1}, "mean_difference": -0.0867, "mean_absolute_difference_as_percent_of_the_mean_size": 7.1, "mean_absolute_difference_in_changes_between_members_as_percent_of_their_mean_size": 6.1}, "LC-ωPBE against HSE06": {"on_each_member's_sign": {"agree": 3, "disagree": 0}, "on_each_pair's_order": {"agree": 2, "disagree": 0, "too_close_to_tell": 1}, "mean_difference": -0.183, "mean_absolute_difference_as_percent_of_the_mean_size": 14.9, "mean_absolute_difference_in_changes_between_members_as_percent_of_their_mean_size": 12.1}, "r²SCAN against HSE06": {"on_each_member's_sign": {"agree": 3, "disagree": 0}, "on_each_pair's_order": {"agree": 2, "disagree": 0, "too_close_to_tell": 1}, "mean_difference": -0.123, "mean_absolute_difference_as_percent_of_the_mean_size": 10.1, "mean_absolute_difference_in_changes_between_members_as_percent_of_their_mean_size": 9.1}, "r²SCAN+rVV10 against HSE06": {"on_each_member's_sign": {"agree": 3, "disagree": 0}, "on_each_pair's_order": {"agree": 2, "disagree": 0, "too_close_to_tell": 1}, "mean_difference": -0.207, "mean_absolute_difference_as_percent_of_the_mean_size": 16.8, "mean_absolute_difference_in_changes_between_members_as_percent_of_their_mean_size": 12.1}, "RPBE against HSE06": {"on_each_member's_sign": {"agree": 3, "disagree": 0}, "on_each_pair's_order": {"agree": 2, "disagree": 0, "too_close_to_tell": 1}, "mean_difference": 0.23, "mean_absolute_difference_as_percent_of_the_mean_size": 18.8, "mean_absolute_difference_in_changes_between_members_as_percent_of_their_mean_size": 27.3}}}]}